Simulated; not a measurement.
{"formula": "HgZnSe2", "space_group": "Pmn2_1", "property": "phonon spectrum", "method": {"name": "harmonic phonons by finite displacements in r²SCAN+rVV10", "program": "The DFT code for the forces and phonopy 4.13 for the interpolation, with our own scripts for the force constants and sums", "known_error": "In our tests of r²SCAN on insulators without moments, the highest optical frequency at Γ, without any longitudinal shift, was typically 1.3% from the measured one (91 crystals) and the entropy at 298 K 1.2% (62), with nine in ten within about 6 and 4%, but one soft polar mode was 30% too low."}, "notes": ["The force constants are from frozen waves at 8 distinct wavevectors, on a superlattice that is at least 8 Å across.", "The LO–TO splitting is from Born charges and ε∞ found by perturbation theory with r²SCAN.", "The optical frequencies at Γ are without the shift of the longitudinal modes.", "The sums over the modes are given whether or not the crystal survives to each temperature, and leave out anharmonicity and thermal expansion.", "On a superlattice under 10 Å across the displacements at 0 K may be off by 5% or more.", "An instability between the calculated wavevectors could be missed, as could a weak one to a uniform strain.", "The Debye temperature is that of a Debye spectrum with the same mean frequency, and can lie far from the usual one, which rests on the sound waves.", "The dispersion's lines are in the reciprocal axes of the conventional cell, and run from Γ up to the wave that doubles the primitive cell. A point with * is interpolated, which is least sure for the lowest branches, and can make a real mode imaginary. At ζ = 0 the longitudinal modes have their shift for that direction. On a superlattice under 10 Å across, a low mode with * can be off by half or more, as one was in our test of HfVGe. Here the interpolation may well make the lowest modes too soft.", "Wavevectors q are in the reciprocal axes of the conventional cell.", "The values leave out spin–orbit coupling."], "caution": "Some of these results are doubtful; see the notes after them.", "values": {"has_imaginary_modes": false, "highest_frequency_cm-1": 229, "optical_frequencies_at_gamma_cm-1": [11, 27, 29, 43, 50, 55, 112, 122, 143, 150, 152, 156, 164, 175, 181, 193, 195, 197, 200, 216, 217], "highest_longitudinal_frequency_at_gamma_cm-1": 229, "frequencies_at_zone_boundary_cm-1": {"q = (0, 1/2, 0)": [15, 19, 25, 31, 36, 53, 54, 60, 70, 89, 120, 139, 144, 159, 159, 169, 182, 185, 192, 194, 202, 204, 223, 227], "q = (1/2, 0, 1/2)": [17, 17, 36, 36, 56, 56, 65, 65, 114, 114, 147, 147, 161, 161, 180, 180, 189, 189, 190, 190, 200, 200, 214, 214], "q = (0, 0, 1/2)": [17, 17, 25, 25, 37, 37, 48, 48, 95, 95, 132, 132, 150, 150, 168, 168, 175, 175, 193, 193, 208, 208, 221, 221], "q = (1/2, 1/2, 1/2)": [17, 17, 25, 25, 46, 46, 63, 63, 117, 117, 151, 151, 164, 164, 180, 180, 185, 185, 189, 189, 199, 199, 214, 214], "q = (1/2, 1/2, 0)": [21, 21, 28, 28, 43, 43, 78, 78, 110, 110, 146, 146, 165, 165, 171, 171, 181, 181, 194, 194, 202, 202, 215, 215], "q = (0, 1/2, 1/2)": [21, 21, 30, 30, 55, 55, 55, 55, 99, 99, 122, 122, 152, 152, 163, 163, 183, 183, 192, 192, 211, 211, 220, 220], "q = (1/2, 0, 0)": [26, 26, 36, 36, 54, 54, 79, 79, 107, 107, 141, 141, 166, 166, 167, 167, 189, 189, 192, 192, 207, 207, 213, 213]}, "dispersion_cm-1": {"(ζ, 0, 0)": {"ζ = 0": [0, 0, 0, 11, 29, 30, 43, 50, 55, 112, 122, 150, 152, 157, 159, 164, 175, 181, 193, 197, 200, 214, 216, 217], "ζ = 1/8*": [8, 13, 24, 28, 31, 41, 43, 57, 68, 111, 121, 149, 152, 159, 163, 168, 174, 180, 189, 200, 201, 214, 215, 216], "ζ = 1/4*": [19, 20, 34, 35, 45, 46, 52, 82, 87, 110, 122, 145, 156, 161, 170, 173, 177, 179, 185, 199, 206, 212, 214, 215], "ζ = 3/8*": [21, 30, 32, 37, 50, 54, 65, 90, 100, 109, 130, 145, 161, 164, 169, 172, 182, 186, 187, 198, 208, 208, 213, 213], "ζ = 1/2": [26, 26, 36, 36, 54, 54, 79, 79, 107, 107, 141, 141, 166, 166, 167, 167, 189, 189, 192, 192, 207, 207, 213, 213]}, "(0, ζ, 0)": {"ζ = 0": [0, 0, 0, 11, 27, 29, 43, 50, 55, 115, 122, 143, 150, 156, 157, 164, 176, 193, 193, 195, 200, 202, 217, 228], "ζ = 1/8*": [7, 8, 12, 21, 28, 33, 44, 50, 56, 112, 122, 143, 148, 157, 157, 165, 177, 191, 193, 195, 201, 202, 217, 228], "ζ = 1/4*": [13, 15, 15, 31, 33, 43, 47, 52, 58, 105, 121, 144, 144, 158, 159, 167, 179, 189, 192, 195, 202, 203, 219, 228], "ζ = 3/8*": [15, 18, 22, 33, 34, 51, 53, 60, 61, 96, 120, 140, 144, 158, 159, 168, 181, 187, 192, 194, 202, 204, 222, 227], "ζ = 1/2": [15, 19, 25, 31, 36, 53, 54, 60, 70, 89, 120, 139, 144, 159, 159, 169, 182, 185, 192, 194, 202, 204, 223, 227]}, "(0, 0, ζ)": {"ζ = 0": [0, 0, 0, 11, 27, 29, 43, 53, 55, 112, 122, 143, 152, 157, 161, 173, 175, 181, 193, 195, 197, 208, 216, 229], "ζ = 1/8*": [8, 9, 12, 22, 29, 29, 41, 54, 55, 112, 123, 144, 150, 156, 161, 173, 174, 180, 193, 195, 199, 208, 216, 229], "ζ = 1/4*": [14, 14, 17, 26, 35, 38, 39, 54, 61, 112, 126, 143, 145, 155, 162, 173, 173, 178, 193, 194, 204, 208, 216, 227], "ζ = 3/8*": [16, 16, 23, 25, 36, 40, 42, 52, 78, 107, 129, 136, 148, 153, 164, 171, 174, 176, 193, 193, 207, 208, 217, 224], "ζ = 1/2": [17, 17, 25, 25, 37, 37, 48, 48, 95, 95, 132, 132, 150, 150, 168, 168, 175, 175, 193, 193, 208, 208, 221, 221]}}, "density_of_states": {"bin_width_cm-1": 20, "percent_of_modes": [6, 12, 10, 5, 3, 6, 5, 8, 15, 14, 15, 2]}, "mean_frequency_cm-1": 127, "mean_frequency_by_element_cm-1": {"Hg": 60, "Zn": 140, "Se": 153}, "debye_temperature_of_the_mean_frequency_K": 243, "widest_gap_cm-1": 0, "zero_point_energy_meV_per_atom": 23.6, "vibrational_free_energy_meV_per_atom": {"50 K": 21, "100 K": 13, "200 K": -16, "298 K": -56, "600 K": -223, "1000 K": -505}, "vibrational_entropy_J_per_K_mol_atoms": {"50 K": 9.9, "100 K": 20.1, "200 K": 34.6, "298 K": 44.0, "600 K": 61.1, "1000 K": 73.7}, "isochoric_heat_capacity_J_per_K_mol_atoms": {"50 K": 10.8, "100 K": 18.4, "200 K": 22.9, "298 K": 24.0, "600 K": 24.7, "1000 K": 24.9}, "isochoric_specific_heat_at_298_K_J_per_g_K": 0.226, "mean_on_site_force_constant_N_per_m": {"Hg": 75, "Zn": 91, "Se": 124}, "rms_displacement_along_one_axis_at_298_K_Å": null, "rms_displacement_along_one_axis_at_0_K_Å": {"Hg": 0.052, "Zn": 0.051, "Se": 0.047}, "rms_displacement_by_axis_at_298_K_Å": null}, "structure": {"cell": {"a": 4.126, "b": 7.275, "c": 6.785}, "sites": [["Hg", "2a", 0, 0.0999, 0], ["Zn", "2a", 0, 0.4208, 0.4967], ["Se", "2a", 0, 0.1036, 0.6089], ["Se", "2a", 0, 0.4406, 0.134]], "relaxed_in": "r²SCAN+rVV10", "starting_structure": "a calculated one from the Alexandria database"}, "ground_state": {"method": "r²SCAN+rVV10", "program": "dft", "energy_above_hull_meV_per_atom": 33, "magnetic_order": "none"}, "notes_on_the_results": {"notes": ["The zone's boundary is listed only where a wave doubles the cell. The softest mode there has 85% of its kinetic energy on Hg and 15% on Se, and moves the atoms mostly along a. Hg moves furthest.", "The spectrum has no gap wider than 6 cm⁻¹.", "In the interpolation, a few waves near zero frequency give 22% of the atoms' mass-weighted mean square displacement when warm. So the displacements at 298 K are unsettled and may be far off, and those at 0 K and the sums at 50 to 200 K are less sure than the rest.", "The remaining notes are on the crystal's structure and ground state.", "Another structure of this formula, one from Alexandria in space group I-42d, lies 17 meV per atom below the crystal.", "In r²SCAN+rVV10, a gap as narrow as this crystal's is often half the real one, or less."]}, "run_times": {"this_property": ["r²SCAN+rVV10 single point (8 atoms, 360 k-points): 56 s on 4 vCPUs (AMD EPYC).", "r²SCAN+rVV10 single point, 64 runs: from 20 s (8 atoms, 360 k-points) to 57 s (16 atoms, 180 k-points) on 16 vCPUs, summing to 38 min.", "r²SCAN DFPT permittivity and Born charges with their ground state (8 atoms, 180 k-points, further k-points of its own for the field's response): 52 s on 16 vCPUs (AMD EPYC).", "phonopy, phonon spectrum and thermal properties from given force constants (8 atoms): 2 s on 4 vCPUs (AMD EPYC).", "phonopy, phonon density of states from given force constants (8 atoms): 1 s on 4 vCPUs (AMD EPYC).", "phonopy, phonon dispersion from given force constants (8 atoms): 1 s on 4 vCPUs (AMD EPYC).", "Together these used 10 vCPU-hours."]}}